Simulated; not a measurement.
{"material": "amorphous Si₈₂Al₁₁B₇ oxynitride with 10% N", "family": "silicate glasses and oxynitrides", "design": {"base": "Si", "second": "B", "second_percent": 7, "third": "Al", "third_percent": 11, "fourth": null, "fourth_percent": 0, "nitrogen": 10}, "nominal_atomic_percent": {"Al": 3.9, "B": 2.48, "N": 6.45, "O": 58.07, "Si": 29.09}, "method": "The learned potential PET-MAD-S 1.6 cooled 6 melts of about 100 atoms (starting temperature 4100 to 4500 K) at 110 to 120 K/ps, with its pressure corrected to DFT's, to 45% of their starting temperature, and then to 300 K in a few ps. r²SCAN+rVV10 then relaxed each glass's atoms and volume at 0 K. Springs kept the hot anions from pairing. So fast a quench leaves more disorder than a real glass has, and the composition may really crystallise or unmix. VASP then calculated the cells in r²SCAN+rVV10 at one k-point, without spin. A cell counts as relaxed if no force is over 0.15 eV/Å. A learned potential proposes how the ions follow a strain or a field, and directions in which it slides are pinned. That can leave one cell's modulus a fifth too high. The moduli are Voigt's averages, an upper bound. Neighbours are counted within 1.32 times the cation's usual distance to its three nearest anions, and their means are over the cations. The mean bond length averages each kind of bond's median. The formation energy is from the elements' crystals and molecules, whose runs had their own cutoff and k-meshes, with no correction. The electrons' responses are plain r²SCAN's. The spectrum is of independent electrons on a finer mesh, with the empty bands raised by HSE06's shift. Tauc's line is fitted where α is 30,000 to 200,000 per cm, and no gap is given where it ends well below the cells' lowest transitions. The index is at 633 nm, from ε∞ in a finite field, with that spectrum's dispersion.", "check_against_measurements": {"summary": "Against measurements on dense films and bulk glasses of oxides and oxynitrides, this method's mean error, and its root-mean-square error in a change, were: density 1% low and 5% (45 cases); Young's modulus 18% low and 21% (29 cases); index 1% high and 3% (34 cases); dielectric constant κ 3% low and 37% (76 cases); Tauc gap 13% low and 23% (31 cases, and 1 with no value). Over amorphous materials of all sorts, they were 1% high and 2% for 50 bond lengths, and 1% high and 13% for 53 coordination numbers. No formation energy or thermal conductivity was compared.", "properties": {"density": {"bar": "met", "least_change_taken_as_resolved": "12%"}, "Young's modulus": {"bar": "missed, with an error in a change of 21% (23% among films), against a bar of 11% and 64% for predicting no change", "least_change_taken_as_resolved": "26%"}, "refractive index": {"bar": "missed, with an error in a change of 4.1% among films, against a bar of 3.5% and 19% for predicting no change", "least_change_taken_as_resolved": "7%"}, "dielectric constant κ": {"bar": "missed, with an error in a change of 37% (45% among films), against a bar of 15% and 90% for predicting no change", "least_change_taken_as_resolved": "57%"}, "Tauc gap": {"bar": "missed, with an error in a change of 23%, against a bar of 9% and 39% for predicting no change", "least_change_taken_as_resolved": "26%"}, "mean bond length": {"bar": "missed, with an error in a change of 2.7% among films, against a bar of 2% and 22% for predicting no change", "least_change_taken_as_resolved": "4%"}, "mean coordination number": {"bar": "missed, with an error in a change of 13% (15% among films), against a bar of 10% and 69% for predicting no change", "least_change_taken_as_resolved": "17%"}}}, "caution": "Some of these results are doubtful; see the notes after them.", "density_g_per_cm3": {"mean": 2.34, "standard_error": 0.045, "cells": 6}, "youngs_modulus_gpa": {"mean": 78.804, "standard_error": 2.284, "cells": 6}, "refractive_index": {"mean": 1.546, "standard_error": 0.004, "cells": 4}, "static_dielectric_constant": {"mean": 4.553, "standard_error": 0.06, "cells": 4}, "tauc_gap_ev": {"mean": 6.403, "standard_error": 0.171, "cells": 4}, "mean_coordination": {"mean": 3.921, "standard_error": 0.017, "cells": 6}, "mean_bond_length_angstrom": {"mean": 1.637, "standard_error": 0.003, "cells": 6}, "formation_energy_ev_per_atom": {"mean": -2.71, "standard_error": 0.007, "cells": 6}, "reuss_lower_bound_on_youngs_modulus_gpa": 71.171, "neighbours": {"Al": {"N": {"number": 0.458, "median_distance_angstrom": 1.875}, "O": {"number": 3.625, "median_distance_angstrom": 1.758}}, "B": {"N": {"number": 0.467, "median_distance_angstrom": 1.438}, "O": {"number": 2.467, "median_distance_angstrom": 1.373}}, "N": {"Al": {"number": 0.282, "median_distance_angstrom": 1.875}, "B": {"number": 0.179, "median_distance_angstrom": 1.438}, "Si": {"number": 2.41, "median_distance_angstrom": 1.716}}, "O": {"Al": {"number": 0.249, "median_distance_angstrom": 1.758}, "B": {"number": 0.106, "median_distance_angstrom": 1.373}, "Si": {"number": 1.723, "median_distance_angstrom": 1.622}}, "Si": {"N": {"number": 0.537, "median_distance_angstrom": 1.716}, "O": {"number": 3.446, "median_distance_angstrom": 1.622}}}, "spectrum": {"note": "Near and below the gap it includes the defect states that so fast a quench leaves.", "photon_energy_ev": [5.4, 5.9, 6.4, 6.9, 7.4, 7.9, 8.4, 8.9, 9.4], "epsilon_2": [0.001, 0.008, 0.02, 0.049, 0.138, 0.388, 0.467, 0.744, 1.057]}, "notes_on_the_results": {"known_limit": "Over the 6 cells of amorphous Si₈₂Al₁₁B₇ oxynitride with 10% N, 2 of the 15 B atoms have only two neighbours. The learned potential's fast quench often leaves such atoms, so boron's coordination here, and the properties that depend on it, needn't be a real glass's.", "remarks": ["HSE06's highest filled and lowest empty levels at Γ, which may be a defect's, lie 5.20, 5.01, 5.89, 5.76 eV apart in the cells. It puts the six levels on each side of the gap 1.05 eV further apart, on average, than r²SCAN does.", "Tauc's line is fitted to the cells' mean r²SCAN spectrum of independent electrons, raised by that much, where α is 30,000 to 200,000 cm⁻¹. α first reaches 10,000 cm⁻¹ at 6.90 eV and 100,000 cm⁻¹ at 8.35 eV.", "The cells' own indices are 1.545, 1.538, 1.557, 1.542, and those cells' mean density is 2.402 g/cm³."]}, "run_times": ["melt and quench on the learned potential PET-MAD-S 1.6 (with VASP's single points, to correct its pressure), 6 runs (99 to 104 atoms): 4,128 to 4,385 s each on 4 vCPUs (AMD EPYC).", "r²SCAN+rVV10 relaxation in VASP, 6 runs (99 to 104 atoms): 273 to 668 s each on 16 vCPUs (AMD EPYC, Intel Xeon).", "r²SCAN response to a field in VASP, 4 runs (99 to 101 atoms): 1,029 to 1,500 s each on 16 vCPUs (AMD EPYC, Intel Xeon).", "r²SCAN response to a field in VASP (again, by damped steps, as the Born charges had missed their sum rule), 3 runs (99 to 101 atoms): 724 to 1,250 s each on 16 vCPUs (AMD EPYC).", "r²SCAN+rVV10 force constants in VASP, 4 runs (99 to 101 atoms): 264 to 711 s each on 16 vCPUs (AMD EPYC, Intel Xeon).", "r²SCAN+rVV10 elastic constants in VASP, 6 runs (99 to 104 atoms): 718 to 1,244 s each on 16 vCPUs (AMD EPYC, Intel Xeon).", "HSE06 levels in VASP, 4 runs (99 to 101 atoms): 86 to 161 s each on 16 vCPUs (AMD EPYC).", "r²SCAN optical spectrum in VASP, 4 runs (99 to 101 atoms): 448 to 598 s each on 16 vCPUs (AMD EPYC, Intel Xeon)."]}